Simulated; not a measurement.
{"formula": "Ag2PbCdCl6", "space_group": "R-3", "property": "refractive index and optical absorption", "method": {"name": "r²SCAN with spin–orbit coupling, by independent particles, with the shift that would give HSE06's gap without the coupling, and without excitons, local fields or phonons", "program": "dft", "known_error": "In our tests it missed 15 measured gaps of compounds of Tl, Pb or Bi by 0.4 eV on average, mostly too low, and eight refractive indices were 4% too high."}, "notes": ["Each transition is smeared by 0.1 eV, which limits how well an onset is placed.", "In our tests on five halides of Tl or Pb, HSE06's gap with the coupling was 0.4 to 1.0 eV narrower than the measured one.", "The remaining notes are on the crystal's structure and ground state.", "r²SCAN+rVV10 puts Cu's and Ag's filled d levels too high, so such a compound's gap is typically 1 to 2 eV too narrow, and can close.", "With spin–orbit coupling a gap in r²SCAN+rVV10 is usually too narrow, so it needn't be nearer the real one than the gap without."], "values": {"refractive_index_at_long_wavelengths": 1.97, "electronic_permittivity": 3.87, "refractive_index_at_589_nm": 2.03, "refractive_index_at_589_nm_by_polarisation": {"across c": 2.02, "along c": 2.05}, "birefringence_at_long_wavelengths": 0.024, "birefringence_at_589_nm": 0.028, "abbe_number": 21, "onset_of_direct_absorption_at_1_per_μm_eV": 3.88, "onset_above_band_gap_eV": 0.15, "onset_of_direct_absorption_at_10_per_μm_eV": 3.97, "direct_absorption_at_589_nm_per_μm": 0, "efficiency_of_an_ideal_solar_cell_0.5_μm_thick_by_direct_absorption_percent": 0.1}, "structure": {"cell": {"a": 6.784, "c": 19.653}, "sites": [["Ag", "6c", 0, 0, 0.1802], ["Pb", "3a", 0, 0, 0], ["Cd", "3b", 0, 0, 0.5], ["Cl", "18f", 0.009, 0.323, 0.5761]], "relaxed_in": "r²SCAN+rVV10", "starting_structure": "a calculated one from the Alexandria database"}, "ground_state": {"method": "r²SCAN+rVV10", "program": "dft", "energy_above_hull_meV_per_atom": 45, "magnetic_order": "none"}, "notes_on_the_results": {"notes": ["Every transition is moved up by 0.91 eV, which without the coupling would make the least direct gap 4.23 eV, as in HSE06. The coupling narrows r²SCAN's least direct gap by 0.35 eV, to 2.98 eV, which the shift makes 3.88 eV. It narrows r²SCAN's band gap by 0.30 eV, and the same change turns the 4.04 eV in HSE06 into 3.74 eV.", "Up to 11 eV, the mean ε₂, smoothed by 0.1 eV, has 6 peaks, of which the lowest in energy and the most prominent are 2.1 at 4.2 eV, 2.6 at 5.2 eV, 3.7 at 6.4 eV and 3.9 at 8.8 eV.", "Without the coupling, by the same functional and shift, absorption would reach 1 per μm at 4.24 eV, which is 0.20 eV above its band gap of 4.04 eV; the index at 589 nm would be 2.00; the Abbe number would be 25.3; a film's efficiency would be 0.0%.", "The remaining notes are on the crystal's structure and ground state.", "The crystal's relaxation began in space group P1 with 10 atoms in the primitive cell, and ended within 0.03 Å of the higher symmetry of space group R-3."]}, "run_times": {"this_property": ["r²SCAN single point (10 atoms, 48 k-points): 15 s on 4 vCPUs (Intel Xeon).", "r²SCAN single point (10 atoms, 168 k-points): 20 s on 16 vCPUs (Intel Xeon).", "r²SCAN single point with band energies, 2 runs (10 atoms, 48 k-points): 11 s (bands at 83 k-points) and 28 s (bands at 113 k-points) on 16 vCPUs (Intel Xeon).", "r²SCAN single point with band energies (10 atoms, 48 k-points, bands at 45 k-points): 21 s on 4 vCPUs (Intel Xeon).", "HSE06 single point with band energies (10 atoms, 3×3×3 k-mesh, bands at 10 k-points): 54 s on 16 vCPUs (Intel Xeon).", "r²SCAN+SOC single point with band energies (10 atoms, 48 k-points, with a search for the band edges over many further k-points): 24 s on 16 vCPUs (Intel Xeon).", "r²SCAN+SOC single point with independent-particle optics (10 atoms, 100 k-points, 800-point k-mesh for the optics, 210 bands): 18 min on 16 vCPUs (Intel Xeon).", "r²SCAN single point with independent-particle optics (10 atoms, 100 k-points, 800-point k-mesh for the optics, 105 bands): 3.2 min on 16 vCPUs (Intel Xeon).", "r²SCAN single point with independent-particle optics (10 atoms, 4×4×4 k-mesh, 105 bands, k·p interpolation between the k-points): 66 s on 4 vCPUs (Intel Xeon).", "Together these used 6.3 vCPU-hours."]}}